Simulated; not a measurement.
{"compound": "Al(C14H23N2O2)(Me)2", "formula": "C16H29AlN2O2", "g_per_mol": 308.4, "ligands_with_charges_guessed_from_their_bond_lengths": {"C14H23N2O2": "CC(C1=NC(C(C)C)CO1)=C1[N-]C(C(C)C)CO1, bound by 2 N", "Me": "[CH3-], bound by 1 C"}, "crystal": "The start is a measured structure (at 173 K, Dagorne Samuel et al., 2004, doi:10.1021/om0400245; COD 4062660). As it's used here, it's in P2_12_12_1 and is made of molecules, with 8 C16H29AlN2O2 in a primitive cell.", "method": "Plane-wave PAW DFT in VASP 6.6.1, at 520 eV, without spin–orbit coupling. rev-vdW-DF2 relaxed the crystal, with its cell and in its starting symmetry unless a mode at Γ proved clearly unstable, and the free molecule. r²SCAN-D4, r²SCAN+rVV10 and, in all but the dearest crystals, PBE0-D4 are single points on those structures. The compound is taken to stay this crystal and to evaporate whole: melting, other crystal forms, the loss of a ligand and decomposition weren't calculated, so a value doesn't show that it can be sublimed. Each molecule is in a cube that keeps it over 9 Å from its images, with a dipole correction. The crystal's k-mesh is 2×1×1 for its energies, in a primitive cell of 12.4×16.7×17.3 Å, and repeats over at least 10.5 Å for its relaxation. PBE0's exact exchange is cut off at 7 Å in both phases. No larger or smaller molecule was tried in the vapour. Its vibrations weren't calculated, so it has no vapour pressure, and the crystal's stability is untested.", "known_errors": ["In a check against measurements, rev-vdW-DF2 met our marks for enthalpies and temperatures, but missed our mark for changes between like compounds. They're mostly halides, carbonyls, cyclopentadienyls and β-diketonates, with no amide or alkoxide. Some vibrations, single points and gases' shapes were redone after its first scores.", "On 69 measured crystals the enthalpy's mean error was 13% in rev-vdW-DF2, 13% in r²SCAN-D4, 19% in r²SCAN+rVV10 and 11% in PBE0-D4, with biases of +8%, +3%, +17% and +3%. Part of that is the measurements', as two of one compound differ by 13% on average, in the 39 that have several. In rev-vdW-DF2 the change between 92 like pairs was off by 14 kJ/mol (81% of its mean size), with the right sign in 40 of the 53 changes of 10 kJ/mol or more.", "On 29, the kelvins at which a measured pressure is reached were off by 8%, 12%, 8% and 12%, in that order of methods, and the pressures by a mean 1.0, 1.6, 1.0 and 1.7 powers of ten. For the 16 metal-organics, hypothetical packings included, log10 of the calculated pressure over the measured one averaged +1.2, +1.9, +0.1 and +2.4, and 9 M(acac)3's entropies of sublimation were 12 to 20% too high, which r²SCAN+rVV10's high enthalpies offset.", "Hypothetical packings were off by 24% in 25 enthalpies and 15% in 6 temperatures, in rev-vdW-DF2. The worst temperature, ZrBr4's, was off by -44%.", "A second DFT program, our DFT code, repeated 44 early crystals' static energies on the same structures. It differed by a mean 1.5% in r²SCAN+rVV10, but was always lower in rev-vdW-DF2: by 4 to 7% for compounds with carbon, and by up to 18% for halides.", "In small crystals, 680 eV (six tested) or finer grids (five) moved the static energies by 0.6% at most. Another 3 Å on the least vacuum and the mesh's least repeat (eleven) moved them by up to 0.3%, or 2% in SbI3. A larger cell for the vibrations moved six crystals' entropies by up to 1.6%, and their lowest optical modes by up to 7%, but in 39 whose first cell had forces of over 0.04 eV/Å it moved the entropy by up to 6%, and in 17 of those a low mode by 10 to 58%. ", "For a random 30 early molecules of over 35 atoms, a longer search of the gas's shapes, from another seed, gained at most 0.6 kJ/mol (0.3% of the static energy). "], "spin": {"net_unpaired_electrons": "0", "about": "No other spin of the crystal's own molecule was calculated."}, "sublimation": [{"change": "Al(C14H23N2O2)(Me)2, crystal → Al(C14H23N2O2)(Me)2, gas", "static_energy_kJ_per_mol": {"rev-vdW-DF2": 121.0, "r²SCAN-D4": 107.0, "r²SCAN+rVV10": 122.1, "PBE0-D4": 103.3, "range": "18.8 kJ/mol, 17% of their mean size"}, "enthalpy_at_298_K_kJ_per_mol_guessed_as_2RT_less": {"rev-vdW-DF2": 116.1, "r²SCAN-D4": 102.1, "r²SCAN+rVV10": 117.2, "PBE0-D4": 98.4, "range": "18.8 kJ/mol, 17% of their mean size"}}], "parts_of_the_first_static_energy_kJ_per_mol": {"parting_the_rigid_molecules_in_rev-vdW-DF2": 125.0, "their_relaxing_in_the_gas_in_rev-vdW-DF2": -3.9, "the_D4_term_of_r²SCAN-D4": 70.5, "the_D4_term_of_PBE0-D4": 111.0}, "in_rev-vdW-DF2": {"mean_bonds_Å": {"measured": {"Al–N": 1.899, "Al–C": 1.961}, "relaxed_crystal": {"Al–N": 1.916, "Al–C": 1.984}, "gas": {"Al–N": 1.92, "Al–C": 1.982}}, "crystal": {"density_g_per_cm3": 1.146, "short_contacts_between_molecules_Å": {"O···H": 2.35, "H···H": 2.14, "C···C": 3.33}, "space_group": "P2_12_12_1", "hall_symbol": "P 2ac 2ab", "cell_Å_and_degrees": [12.407, 16.689, 17.261, 90.0, 90.0, 90.0], "fractional_sites": "Al 0.5123 0.1878 0.6783; Al 0.9866 0.8178 0.6784; O 0.5928 0.1480 0.4509; O 0.4454 0.9541 0.6210; O 0.8078 0.0026 0.5892; O 0.1451 0.9151 0.4922; N 0.5618 0.1904 0.5731; N 0.4709 0.0774 0.6718; N 0.8900 0.9041 0.6565; N 0.0802 0.8455 0.5942; C 0.5548 0.1299 0.5228; C 0.4783 0.0314 0.6086; C 0.5150 0.0521 0.5347; C 0.5138 0.9930 0.4687; C 0.7794 0.3501 0.5334; C 0.8042 0.2033 0.5630; C 0.2276 0.0467 0.6784; C 0.2563 0.0165 0.8208; C 0.6182 0.2332 0.4497; C 0.4285 0.9449 0.7041; C 0.6166 0.2588 0.5353; C 0.4180 0.0311 0.7342; C 0.7290 0.2754 0.5701; C 0.3009 0.0586 0.7489; C 0.6251 0.2032 0.7586; C 0.3909 0.2638 0.6929; C 0.8948 0.9529 0.5953; C 0.0642 0.9060 0.5450; C 0.9767 0.9588 0.5398; C 0.9724 0.0190 0.4749; C 0.7332 0.9883 0.8300; C 0.8957 0.0480 0.7619; C 0.2550 0.6728 0.5181; C 0.0815 0.7273 0.4610; C 0.7306 0.9779 0.6481; C 0.2324 0.8616 0.5153; C 0.7969 0.9272 0.7048; C 0.1783 0.8016 0.5706; C 0.8317 0.9716 0.7792; C 0.1513 0.7197 0.5339; C 0.9065 0.7152 0.6671; C 0.0689 0.8309 0.7755; H 0.4597 0.9425 0.4814; H 0.5945 0.9681 0.4566; H 0.4857 0.0217 0.4149; H 0.8538 0.3664 0.5644; H 0.7249 0.4023 0.5353; H 0.8014 0.3391 0.4724; H 0.7675 0.1480 0.5856; H 0.8789 0.2140 0.5959; H 0.8271 0.1925 0.5020; H 0.1488 0.0755 0.6885; H 0.2623 0.0731 0.6255; H 0.2116 0.9826 0.6672; H 0.1738 0.0373 0.8335; H 0.3064 0.0286 0.8721; H 0.2524 0.9510 0.8124; H 0.5564 0.2637 0.4147; H 0.6971 0.2400 0.4217; H 0.4989 0.9131 0.7282; H 0.3559 0.9081 0.7123; H 0.5668 0.3131 0.5427; H 0.4637 0.0385 0.7887; H 0.7160 0.2877 0.6324; H 0.3051 0.1236 0.7613; H 0.6438 0.2675 0.7663; H 0.7024 0.1723 0.7481; H 0.5947 0.1821 0.8154; H 0.4093 0.3220 0.6650; H 0.3774 0.2765 0.7551; H 0.3132 0.2432 0.6689; H 0.0455 0.0567 0.4741; H 0.9019 0.0582 0.4813; H 0.9672 0.9898 0.4176; H 0.6898 0.9324 0.8434; H 0.6763 0.0299 0.8016; H 0.7570 0.0158 0.8854; H 0.9689 0.0347 0.7279; H 0.9212 0.0770 0.8162; H 0.8476 0.0921 0.7292; H 0.3056 0.6686 0.5705; H 0.3033 0.7009 0.4717; H 0.2367 0.6113 0.4992; H 0.0576 0.6677 0.4395; H 0.1256 0.7577 0.4137; H 0.0071 0.7615 0.4724; H 0.6668 0.9429 0.6191; H 0.6953 0.0324 0.6733; H 0.2946 0.8980 0.5442; H 0.2657 0.8348 0.4624; H 0.7516 0.8731 0.7220; H 0.2298 0.7908 0.6218; H 0.8848 0.9300 0.8112; H 0.1044 0.6865 0.5781; H 0.9329 0.6693 0.7091; H 0.9143 0.6882 0.6089; H 0.8193 0.7246 0.6772; H 0.1391 0.7901 0.7765; H 0.0213 0.8182 0.8280; H 0.1002 0.8925 0.7817"}, "gas": {"Al(C14H23N2O2)(Me)2": {"search": "The learned potential OrbMol-v2 relaxed 24 shaken starts, with any groups turned, and no other isomer tried. DFT relaxed the shape that it has in the crystal's start, and the potential's lowest. They ended within 0.3 kJ/mol.", "ligand_atoms_at_bonding_distance": "Al has 2 C and 2 N", "dipole_D": 0.61, "structure_Å": "Al -0.777 0.462 1.121; O -0.787 -0.143 -2.948; O 2.845 -1.088 -0.053; N -1.107 0.347 -0.767; N 0.991 -0.268 0.943; C -0.268 -0.145 -1.683; C 1.566 -0.632 -0.204; C 1.036 -0.624 -1.502; C 1.870 -1.119 -2.657; C -3.722 2.869 -2.024; C -1.196 3.033 -2.159; C 1.239 -3.060 2.073; C 2.280 -1.995 4.125; C -2.192 0.205 -2.833; C 3.228 -0.836 1.325; C -2.317 0.849 -1.444; C 1.899 -0.589 2.058; C -2.387 2.392 -1.445; C 1.388 -1.781 2.899; C -0.640 2.314 1.811; C -2.053 -0.722 2.069; H 2.254 -2.134 -2.472; H 2.746 -0.473 -2.836; H 1.274 -1.141 -3.576; H -3.811 3.963 -1.946; H -4.576 2.421 -1.490; H -3.817 2.609 -3.092; H -0.240 2.694 -1.731; H -1.237 4.129 -2.063; H -1.191 2.797 -3.236; H 0.795 -3.860 2.685; H 0.586 -2.902 1.202; H 2.213 -3.427 1.709; H 1.868 -2.784 4.771; H 2.366 -1.076 4.726; H 3.298 -2.307 3.837; H -2.780 -0.723 -2.921; H -2.438 0.875 -3.667; H 3.886 0.047 1.337; H 3.785 -1.712 1.682; H -3.214 0.467 -0.924; H 1.987 0.287 2.726; H -2.348 2.696 -0.383; H 0.384 -1.490 3.255; H -1.624 2.789 1.977; H -0.063 2.981 1.147; H -0.132 2.329 2.793; H -3.096 -0.422 1.857; H -1.947 -0.682 3.167; H -1.963 -1.781 1.770"}}}, "run_times": ["r²SCAN single point on a molecule, to choose its spin, in VASP (50 atoms): 57 s on 16 vCPUs (AMD EPYC).", "rev-vdW-DF2 relaxation of a crystal and its cell in VASP (400 atoms): 4,492 s on 32 vCPUs (AMD EPYC).", "single points on a crystal, up to r²SCAN+rVV10, in VASP (400 atoms): 1,914 s on 32 vCPUs (AMD EPYC).", "single points on a crystal, up to PBE0, in VASP (400 atoms): 7,426 s on 32 vCPUs (AMD EPYC).", "rev-vdW-DF2 single point on a molecule in its crystal's shape, in VASP, 2 runs (50 atoms): 177 to 215 s each on 16 vCPUs (AMD EPYC).", "a search of a molecule's shapes, with the learned potential OrbMol-v2 (50 atoms): 153 s on 8 vCPUs (AMD EPYC).", "rev-vdW-DF2 relaxation of a molecule in VASP, 2 runs (50 atoms): 561 to 809 s each on 16 vCPUs (AMD EPYC, Intel Xeon).", "single points on a molecule, up to r²SCAN+rVV10, in VASP (50 atoms): 386 s on 16 vCPUs (AMD EPYC).", "single points on a molecule, up to PBE0, in VASP (50 atoms): 392 s on 16 vCPUs (AMD EPYC)."]}